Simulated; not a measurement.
{"formula": "La4RuAu", "space_group": "C2/c", "property": "Mössbauer parameters", "of": {"nucleus": "197Au"}, "method": {"name": "r²SCAN", "program": "dft", "known_error": "Those of linear gold(I) were 11 to 38% too small, and those of square-planar gold(III) up to 1.9 mm/s off, most of all where the measured one is near zero. These runs use the DFT code's usual PAW data, as the ground state did."}, "notes": ["The hyperfine field rests on the calculated magnetic order, leaves out its orbital and dipolar parts, which can be as large, and isn't given as a value. It has hardly been tested at this nucleus, and may be several times off.", "Spin–orbit coupling is left out, which can move the gradients at and beside Au. In our tests it moved some heavy elements' by next to nothing, and Bi's in Bi₂Se₃ by over half.", "The gradients are those of the magnetic state, whose order, uneven filling of the orbitals or slight distortion can give a site a gradient or an asymmetry that the structure's symmetry forbids.", "The line was fitted to shifts from −1.47 to +2.45 mm/s, so one outside that range may be further off."], "caution": "The crystal's structure or ground state is in some doubt; see the notes after the results.", "values": {"sites": {"Au": {"isomer_shift_mm_per_s": null, "quadrupole_splitting_mm_per_s": 2.18, "Vzz_1e21_V_per_m2": 19.5, "asymmetry": 0.58, "Vzz_axis": "towards a neighbouring La", "contact_hyperfine_field_T": null}}}, "structure": {"cell": {"a": 8.758, "b": 12.897, "c": 6.548, "beta": 104.07}, "sites": [["La", "8f", 0.1075, 0.1646, 0.0282], ["La", "8f", 0.1959, 0.4181, 0.4277], ["Ru", "4e", 0, 0.9995, 0.25], ["Au", "4e", 0, 0.6259, 0.25]], "relaxed_in": "r²SCAN", "starting_structure": "a calculated one from the Alexandria database"}, "ground_state": {"method": "r²SCAN", "program": "dft", "energy_above_hull_meV_per_atom": 42, "magnetic_order": "ferromagnetic", "kind_of_order_is_decided_in_this_method": false}, "notes_on_the_results": {"notes": ["The parameters are for atoms at rest. Velocities are for the γ ray of 77.3 keV. The splitting has the sign of eQVzz, for the ground level's tabulated quadrupole moment Q of +547 mb (Stone, IAEA, INDC(NDS)-0833, 2021).", "At Au the isomer shift comes out as +7.04 mm/s.", "At Au the calculation gives a contact hyperfine field of +1.9 T, counted as positive along the crystal's net spin moment.", "By Löwdin's projections in the DFT code, Au's d orbitals hold 9.55 electrons, and dxy + dx²−y² − (dxz + dyz)/2 − dz² is +0.02, with z along the axis of Vzz. These counts move charge from anions to cations, so they compare only between sites with like neighbours, and to about 0.03 electron. A positive imbalance makes Vzz more positive, but uneven p orbitals, which aren't counted, often outweigh it.", "The isomer shift is against a source in Pt, from the density at the nucleus by a straight line that is fitted to the measured shifts of 12 sites. It misses those by nearly a fifth of their range, so the shift isn't given as a value.", "The remaining notes are on the crystal's structure and ground state.", "The magnetic order is undecided, since the lowest states are too close to rank with confidence. DFT often gives a metal weak moments that the real one lacks, so this one's may not be real."]}, "run_times": {"this_property": ["r²SCAN single point with electric field gradients (12 atoms, 576 k-points, spin-polarised): 5.2 min on 16 vCPUs (Intel Xeon).", "r²SCAN single point with electric field gradients on a coarser k-mesh as a check (12 atoms, 270 k-points, spin-polarised): 4.8 min on 16 vCPUs (Intel Xeon).", "r²SCAN single point, 2 runs (12 atoms, 270 k-points, spin-polarised): 2.2 to 2.4 min each on 16 vCPUs (AMD EPYC).", "Together these used 3.9 vCPU-hours."]}}